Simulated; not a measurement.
{"formula": "LiB3O5", "space_group": "Pna2_1", "property": "relaxed structure and ground state", "method": {"name": "LAK", "program": "VASP 6.6.1", "in_general": "The crystal is relaxed with density functional theory in VASP, a plane-wave PAW code, using LAK, a meta-GGA functional, with spin. DFT starts from a learned potential's guess (PET-MAD or PET-OMat) where that lies near the starting structure, and from the starting structure too where the guess goes far. A few collinear magnetic orders are tried wherever a moment survives, and the relaxation keeps the starting symmetry unless such an order lowers it. All this is at 0 K, for perfectly ordered crystals, without zero-point energy, spin–orbit coupling, a Hubbard U or long-range dispersion forces. VASP gives the energies, forces and stresses, and our own optimiser moves the atoms and the cell, with the stress corrected for the finite cutoff."}, "structure": {"cell": {"a": 8.38, "b": 7.357, "c": 5.205}, "sites": [["Li", "4a", 0.0813, 0.0677, 0], ["B", "4a", 0.0094, 0.6651, 0.137], ["B", "4a", 0.1581, 0.7487, 0.7596], ["B", "4a", 0.1951, 0.4422, 0.9409], ["O", "4a", 0.059, 0.7988, 0.963], ["O", "4a", 0.0852, 0.5035, 0.141], ["O", "4a", 0.1162, 0.2937, 0.7936], ["O", "4a", 0.1599, 0.8731, 0.5643], ["O", "4a", 0.2413, 0.5903, 0.7599]], "relaxed_in": "LAK", "starting_structure": "a measured one from the Crystallography Open Database", "before_relaxation": {"space_group": "Pna2_1", "cell": {"a": 8.444, "b": 7.378, "c": 5.142}, "sites": [["Li", "4a", 0.0872, 0.0667, 0], ["B", "4a", 0.0097, 0.6643, 0.1448], ["B", "4a", 0.1571, 0.7485, 0.7651], ["B", "4a", 0.1943, 0.4432, 0.9481], ["O", "4a", 0.0581, 0.7978, 0.9694], ["O", "4a", 0.0865, 0.5044, 0.152], ["O", "4a", 0.1161, 0.2954, 0.8008], ["O", "4a", 0.1613, 0.8748, 0.5707], ["O", "4a", 0.2388, 0.5903, 0.7646]]}}, "values": {"volume_Å3_per_atom": 8.92, "density_g_per_cm3": 2.47, "formation_energy_eV_per_atom": -2.563, "band_gap_eV": 7.11, "least_direct_gap_eV": 7.11, "magnetic_order": "none"}, "measured": ["Measured at 293 K: a = 8.444 Å, b = 7.378 Å and c = 5.142 Å (Acta Crystallographica B, 1997; COD 2101954). The relaxed volume is 0.2% larger. In the measured cell, the relaxed fractional coordinates put every atom within 0.06 Å of its measured place."], "notes_on_the_results": {"notes": ["Relaxed LiB₃O₅: space group Pna2_1, 36 atoms in the primitive cell, 8.92 Å³ per atom, 2.47 g/cm³", "Neighbours: Li has 4 O (2 at 2.00, 1 at 2.02 and 1 at 2.09 Å) [LiO₄, with angles of 93 to 142°; 1 more O at 2.76 Å]. B1 and B2 have 3 O at 1.35 to 1.40 Å. B3 has 4 O (1 at 1.46, 1 at 1.47 and 2 at 1.49 Å). O1, O3, O4 and O5 have 2 B at 1.36 to 1.49 Å (119 to 125° apart) and 1 Li at 2.00 to 2.09 Å. O2 has 2 B at 1.35 and 1.46 Å (124° apart). The shortest Li–Li distance is 3.10 Å.", "Formation energy: −2.563 eV per atom, from bcc Li (space group Im-3m), α-rhombohedral B (space group R-3m) and O₂ molecules.", "Magnetism: no moments survive from a start with parallel spins.", "Band gap (LAK): 7.11 eV, direct, at Γ."]}, "run_times": {"this_calculation": ["The learned potential PET-MAD, first guess at the structure, which DFT may not use (36 atoms): 16 s on 4 vCPUs (Intel Xeon).", "VASP, LAK single point (36 atoms, 16 k-points, spin-polarised, light settings): 8.7 min on 4 vCPUs (Intel Xeon).", "VASP, LAK single point (36 atoms, 60 k-points): 4.7 min on 16 vCPUs (Intel Xeon).", "The learned potential PET-OMat, finite-difference Hessian to precondition DFT's relaxation (36 atoms): 11 s on 4 vCPUs (Intel Xeon).", "VASP, LAK relaxation (36 atoms, 16 k-points, 5 steps): 8.8 min on 16 vCPUs (AMD EPYC).", "VASP, LAK single point with band energies (36 atoms, 45 k-points, bands at 68 k-points): 12 min on 16 vCPUs (AMD EPYC).", "Together these used 7.4 vCPU-hours."]}}